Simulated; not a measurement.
{"film": "amorphous In–Ga–Zn oxide (In:Ga:Zn = 5:1:6)", "defect": "one N in place of an O", "series": "N atoms in place of O in amorphous In–Ga–Zn oxide (In:Ga:Zn = 5:1:6), from site to site", "method": "Plane-wave PAW DFT in our DFT code, at the one k-point (¼, ¼, ¼) and at the film's own fixed lattice. r²SCAN found the structures, with the middle of a smooth cutoff at 330 eV in the searches and then at 540 eV. HSE06, DD-PBE0 and HISS are single points at those structures, at 510 eV. DD-PBE0 has 1/ε∞ = 0.256 of exact exchange, by the film's calculated ε∞, and HISS is a double range-separated hybrid. An even number of electrons was relaxed without spin, and then tested for a lower magnetic state in r²SCAN, but not in the hybrids. \"HSE06, relaxed\" is no single point, but has each structure converged again in HSE06. At each charge DFT relaxed starting structures about the site. Where a first round of those gave a form of the wanted sort, with an even number of electrons, a learned potential proposed more. The lowest form of that sort was taken, which needn't be the lowest in the cell. Where hops were searched, it then settled, step by step, into any lower minimum that it reaches with its charge kept, either over less than 0.2 eV or, if that minimum is no hop away, by a way no higher than its lowest hop. The film wasn't annealed about it. At −1 it's the ion N³⁻ at the chosen O's site, or within 2.5 Å of it. At 0 that N has one hole, and at +1 it's bonded to a neighbouring O, wherever the two then lie. A lone N with two holes, or one that is bonded to several O, wasn't searched. A single hole counts as trapped if two atoms have at least 0.45 of its spin in r²SCAN, by Hirshfeld's moments. r²SCAN tends to spread a hole, and to distort the film too little about it. It may find none where a hybrid would, and the hybrids' single points may bind one too weakly. That, or a missed form, would make the correlation energy U too low. A formation energy has the Fermi level at the same method's conduction edge, counts N from ½N₂ and O from ½O₂ at rest, and has Kumagai and Oba's correction for a charge's images. A level (q/q′) is the Fermi level at which those charges' lowest forms tie. Unless they say otherwise, levels are counted from the same method's conduction edge in the perfect cell, with its atoms at rest, so a positive one is in the band. The valence edge is that cell's highest filled level, and a level under it means that the holes would rather be in the band. Two charges' forms may lie at different places, and what is calculated from both then includes the energy of that move. The edges are from a 2×2×2 mesh through Γ. Electrons that spread over more than a quarter of the atoms are the band's, and give no value. Atoms' charges and spins, lengths and harmonic wavenumbers are r²SCAN's, the last with all but the defect's own atoms held. A free energy adds the ideal gases, those atoms' modes and an O₂'s spin states, less the chosen O's three modes for each O of the film that those atoms include or replace, and no other change in the film's vibrations or edges. To see whether the glass itself had relaxed, each of r²SCAN's forms was undone and relaxed, which can miss a gain. A form one hop away wasn't, and may include one. It's the end of a hop that was recorded, and others may end lower. In, Ga and Zn count as bonded to O, F or N within 2.65, 2.35 and 2.5 Å, and to Cl within 0.35 more. Two anions are bonded within 2.1 Å, or 2.3 with Cl. A metal's count of O leaves out an added O₂. Its bond to O is broken or made if it passes that length by 0.15 Å on both sides. Coordinates are in Å from the middle of the defect's anions, or from the O that has most of a lone hole, as are a form's distances to the chosen site and to other forms. The film's change leaves out any atom that is added or taken out, with its bonds.", "film's_making": "The film is modelled by 7 cubic, periodic and stoichiometric cells of 162 atoms, with no surface and no hydrogen of their own. A learned potential cooled each from a melt, at 10 K/ps from 1,900 to 700 K, at no pressure. 1 more of this film's cells was dropped for beginning to crystallise. r²SCAN relaxed the cells to zero pressure, though a cube keeps a shear stress of about 1 GPa, and aged them: it put a vacancy (neutral, and +2) or a proton at each O, or a hydride beside each metal atom, relaxed, undid that and relaxed again, and kept any form that was over 0.04 eV lower with no O–O or metal–metal bond. A wider search can still find lower ones. A sputtered or ALD film isn't made so, and its structure may differ.", "known_errors": "At 30 sites of ten such defects in three compositions, r²SCAN's search was repeated with up to twice the starts and other random shakes. Of their 55 forms, 51 kept their energy within 0.05 eV. The other four differed by 0.3 to 0.5 eV (20 to 35% of r²SCAN's mean gap), two each way, so a search can miss a lower form. In cells four times as large, relaxed again in r²SCAN at the lower cutoff and with no new search, 55 formation energies moved by 0.13 eV, and 39 levels by 0.12 (root mean squares; both about 9% of that gap). Those of charged added O, of two holes and of two trapped electrons moved by up to 0.5. At the same structures, 16 r²SCAN levels differed in VASP by 0.04 eV, and 47 formation energies by 0.08 (root mean squares; 3 and 6% of that gap). From each method's conduction edge, 27 two-electron levels of added O, and of N, F or Cl in an O's place, lay on average 0.60 eV higher in r²SCAN than in the RPA with G₀W₀'s edge, and 0.42 higher in HSE06 (20 and 14% of G₀W₀'s gap). DD-PBE0's and HISS's differed from the RPA's by 2 and 4% of it (root mean squares).", "lab_check": "No energy or level of this defect in an amorphous film was compared with a measurement, so those and their trends with composition are unchecked. In crystals, the enthalpies of making Zn₃N₂, GaN and InN from their metals' oxides and N₂, with O₂ given off, were compared with measured ones, at 298 K and with r²SCAN's harmonic modes. HSE06's were 8% too low (0.39 eV for each N; a root mean square), which misses our bar of 0.2 eV, DD-PBE0's 8%, r²SCAN's 6% and HISS's 3%. HSE06's changes between metals were off by 22% of the measured changes, within our bar of 50%. In crystalline ZnO, the (0/−1) level's depth under the conduction edge was compared with a measured optical threshold. HSE06's was 45% too shallow (0.95 eV), which misses our bar of 0.3 eV, r²SCAN's 72%, DD-PBE0's 30% and HISS's 27%, though a threshold can overstate a level's depth. There HSE06 puts most of the neutral form's hole on N, as is observed. The level's change between oxides is unchecked. HSE06's gap of amorphous InGaZnO₄ is 21% under measured ones, and DD-PBE0's and HISS's are 8 to 9% over.", "cell": {"atoms": "In30 Ga6 Zn36 O90", "side_Å": 12.78, "film's_density_g/cm³": 6.14}, "site": "cell 5, site 76 (Zn4), an O that was chosen at random, apart from its cell's others", "that_O_in_the_perfect_film": {"its_metals_(and_how_many_O_each_has)": "Zn at 1.91 Å (4 O), Zn at 1.93 Å (4 O), Zn at 1.94 Å (4 O), Zn at 1.98 Å (4 O)", "Bader_charge_e": -1.28, "electron's_potential_energy_over_the_mean_at_O_eV": -0.13, "atoms_within_3.5_Å_of_it_xyz": "O 0.00 0.00 0.00; Zn -0.38 1.78 -0.59; Zn -1.56 -0.71 0.90; Zn 1.60 -0.12 1.10; Zn 0.34 -1.08 -1.63; O 2.23 -1.79 0.17; O -0.71 -1.90 2.15; O 2.04 1.98 0.99; O -2.78 -1.20 -0.59; O -1.02 -0.38 -2.94; O 1.00 2.32 -1.85; O -2.27 1.98 -1.33; O 1.88 -0.36 -2.68; O -2.99 0.56 1.32; O -0.83 3.13 0.79; O -0.10 -2.98 -1.64"}, "cell's_gap_eV": {"r²SCAN": 1.11, "HSE06": 2.16, "DD-PBE0": 2.91, "HISS": 3.03, "HSE06, relaxed": 2.22}, "calculated_static_permittivity_in_the_correction": 13.6, "charges": [{"charge": "+1", "starting_structures": "33, of which 3 shared their charge with a band, or had no bond to hold it", "it_is": "N bonded to an O", "bonds": ["O–N at 1.641 Å"], "its_anions": [{"atom": "O", "its_metals_(and_how_many_O_each_has)": "Zn at 2.02 Å (3 O), Zn at 2.12 Å (5 O), Zn at 2.39 Å (4 O), In at 2.55 Å (6 O)", "Bader_charge_e": -0.89}, {"atom": "N", "its_metals_(and_how_many_O_each_has)": "Zn at 1.96 Å (3 O), Zn at 1.99 Å (4 O), Zn at 2.02 Å (3 O), Zn at 2.06 Å (3 O)", "Bader_charge_e": -1.0}], "from_the_chosen_site_Å": 1.17, "film's_change": {"furthest_move": "O by 0.88 Å", "move_over_0.5_Å": "1 O and 1 Zn", "bonds_broken": "1 In–O"}, "atoms_within_3.5_Å_xyz": "O 0.65 -0.49 0.10; N -0.65 0.49 -0.10; Zn 0.60 1.10 1.36; Zn -0.60 -0.30 -1.93; Zn -2.34 -0.04 0.76; Zn 0.13 -2.54 0.10; Zn -1.06 2.43 -0.65; O -1.61 -1.12 2.19; O -0.86 -2.23 -1.73; O 1.02 0.47 -2.79; In 2.57 -0.38 -1.57; O 1.24 2.89 0.98; O 0.66 0.58 3.25; O 3.05 1.39 -0.57", "its_own_atoms'_wavenumbers_cm⁻¹": [617, 543, 486, 348, 268, 267], "formation_energy_eV": {"r²SCAN": 5.95, "HSE06": 6.19, "DD-PBE0": 6.54, "HISS": 6.91, "HSE06, relaxed": 6.19}, "of_which_the_images'_correction_in_r²SCAN_eV": 0.1, "to_add_for_a_free_energy_eV": {"against": "1 bar of N₂ and 0.2 bar of O₂", "100 °C": -0.13}}, {"charge": "0", "starting_structures": "7, of which 1 shared their charge with a band, or had no bond to hold it", "its_anions": [{"atom": "N", "its_metals_(and_how_many_O_each_has)": "Zn at 1.92 Å (3 O), Zn at 1.93 Å (3 O), Zn at 1.95 Å (3 O), Zn at 1.96 Å (3 O)", "Bader_charge_e": -1.24, "spin": 0.55}], "atoms_with_at_least_0.1_of_the_hole's_spin": [{"atom": "N", "its_metals_(and_how_many_O_each_has)": "Zn at 1.92 Å (3 O), Zn at 1.93 Å (3 O), Zn at 1.95 Å (3 O), Zn at 1.96 Å (3 O)", "Bader_charge_e": -1.24, "spin": 0.55, "is_the_defect's_own_atom": true}], "from_the_chosen_site_Å": 0.09, "film's_change": {"furthest_move": "O by 0.63 Å", "move_over_0.5_Å": "1 O", "bonds_broken": "1 Zn–O", "bonds_made": "1 Ga–O"}, "atoms_within_3.5_Å_xyz": "N 0.00 0.00 0.00; Zn 1.52 -0.29 1.14; Zn -0.55 1.73 -0.65; Zn 0.32 -0.99 -1.65; Zn -1.61 -0.58 0.95; O 2.20 -1.94 0.18; O -0.80 -1.85 2.17; O 1.97 2.03 0.98; O -2.79 -1.18 -0.54; O 0.86 2.29 -1.88; O -1.02 -0.25 -3.00; O 1.86 -0.40 -2.72; O -0.93 3.14 0.74; O -0.68 -2.71 -1.89; O -2.39 2.03 -1.36; O -3.10 0.60 1.31", "formation_energy_eV": {"r²SCAN": 4.76, "HSE06": 5.05, "DD-PBE0": 5.07, "HISS": 5.24, "HSE06, relaxed": 5.01}}, {"charge": "−1", "starting_structures": "25", "it_is": "a nitride ion", "its_anions": [{"atom": "N", "its_metals_(and_how_many_O_each_has)": "Zn at 1.87 Å (2 O), Zn at 1.88 Å (3 O), Zn at 1.90 Å (3 O), Zn at 1.92 Å (3 O)", "Bader_charge_e": -1.5}], "from_the_chosen_site_Å": 0.1, "film's_change": {"furthest_move": "O by 0.67 Å", "move_over_0.5_Å": "1 O", "bonds_broken": "2 Zn–O", "bonds_made": "1 Ga–O"}, "atoms_within_3.5_Å_xyz": "N 0.00 0.00 0.00; Zn 1.40 -0.45 1.15; Zn -0.45 1.74 -0.55; Zn -1.57 -0.64 0.85; Zn 0.25 -0.97 -1.64; O 2.21 -2.01 0.19; O -0.83 -1.88 2.22; O 0.84 2.35 -1.93; O -2.87 -1.23 -0.58; O 2.11 2.30 0.93; O -1.06 -0.32 -3.08; O 1.82 -0.38 -2.72; O -2.35 2.01 -1.34; O -3.08 0.56 1.30; O -0.92 3.20 0.76; O -0.74 -2.73 -1.92", "its_own_atoms'_wavenumbers_cm⁻¹": [704, 592, 553], "highest_filled_Kohn–Sham_level,_where_it's_over_the_valence_edge_and_lies_at_the_defect,_from_the_conduction_edge_eV": {"r²SCAN": -0.31, "HSE06": -1.22, "DD-PBE0": -1.96, "HISS": -1.95, "HSE06, relaxed": -1.34}, "formation_energy_eV": {"r²SCAN": 4.41, "HSE06": 4.23, "DD-PBE0": 3.92, "HISS": 4.01, "HSE06, relaxed": 4.18}, "of_which_the_images'_correction_in_r²SCAN_eV": 0.12, "to_add_for_a_free_energy_eV": {"against": "1 bar of N₂ and 0.2 bar of O₂", "100 °C": -0.05}}], "between_the_charges'_forms_in_r²SCAN_Å": {"+1 and 0": 1.1, "+1 and −1": 1.1, "0 and −1": 0.0}, "levels_from_the_conduction_edge_eV": {"(+1/−1)": {"r²SCAN": -0.77, "HSE06": -0.98, "DD-PBE0": -1.31, "HISS": -1.45, "HSE06, relaxed": -1.01}, "(+1/0)": {"r²SCAN": -1.19, "HSE06": -1.14, "DD-PBE0": -1.48, "HISS": -1.67, "HSE06, relaxed": -1.18}, "(0/−1)": {"r²SCAN": -0.36, "HSE06": -0.82, "DD-PBE0": -1.15, "HISS": -1.24, "HSE06, relaxed": -0.83}}, "those_levels_over_the_valence_edge_eV": {"(+1/−1)": {"r²SCAN": 0.34, "HSE06": 1.18, "DD-PBE0": 1.6, "HISS": 1.58, "HSE06, relaxed": 1.21}, "(+1/0)": {"r²SCAN": -0.08, "HSE06": 1.02, "DD-PBE0": 1.43, "HISS": 1.36, "HSE06, relaxed": 1.03}, "(0/−1)": {"r²SCAN": 0.75, "HSE06": 1.34, "DD-PBE0": 1.76, "HISS": 1.8, "HSE06, relaxed": 1.39}}, "correlation_energy_U,_the_second_electron's_level_less_the_first's_eV": {"r²SCAN": 0.83, "HSE06": 0.32, "DD-PBE0": 0.33, "HISS": 0.43, "HSE06, relaxed": 0.35}, "stablest_of_these_charges_at_the_conduction_edge,_before_any_hop": {"r²SCAN": "−1", "HSE06": "−1", "DD-PBE0": "−1", "HISS": "−1", "HSE06, relaxed": "−1"}, "those_methods_agree_on_it": true, "formation_energy_of_this_site's_bare_vacancy,_before_any_settling_elsewhere,_by_charge_eV": {"+2": {"r²SCAN": 3.21, "HSE06": 3.57, "DD-PBE0": 4.27, "HISS": 4.98, "HSE06, relaxed": 3.62}, "0": {"r²SCAN": 3.51, "HSE06": 3.39, "DD-PBE0": 3.42, "HISS": 3.93, "HSE06, relaxed": 3.38}}, "energy_of_filling_it_from_½N₂,_with_electrons_at_the_conduction_edge_eV": {"from charge 0 to −1": {"r²SCAN": 0.9, "HSE06": 0.84, "DD-PBE0": 0.5, "HISS": 0.08, "HSE06, relaxed": 0.8}, "from charge +2 to −1": {"r²SCAN": 1.2, "HSE06": 0.66, "DD-PBE0": -0.35, "HISS": -0.97, "HSE06, relaxed": 0.56}}, "notes": ["In r²SCAN the level (+1/0) is under the valence edge, so that charge's holes would rather be in the band."], "note_on_the_runs": "A run of rough relaxations has up to four, with the time of all and the steps of the longest.", "run_times": ["rough r²SCAN relaxations of a search, in our DFT code, 26 runs (162 atoms): 74 to 787 s each on 4 vCPUs (AMD EPYC, Intel Xeon).", "relaxations with a learned potential, and not DFT, 2 runs (162 atoms): 5 to 6 s each on one shared H100.", "r²SCAN relaxation and single point, in our DFT code, 5 runs (162 atoms): 300 to 642 s each on 8 vCPUs (AMD EPYC 9755, Intel Xeon).", "single points in HSE06, DD-PBE0, HISS, with the search for lower states, in our DFT code, 3 runs (162 atoms): 38 to 106 s each on one H100.", "HSE06 relaxation and single point, in our DFT code, 3 runs (162 atoms): 23 to 51 s each on one H100.", "r²SCAN force constants by finite differences, in our DFT code, 3 runs (162 atoms): 169 to 587 s each on 8 vCPUs (AMD EPYC, AMD EPYC 9755).", "the molecule N₂ in each method, with its modes, in our DFT code (2 atoms): 102 s on 8 vCPUs (AMD EPYC).", "the molecule O₂ in each method, in our DFT code (2 atoms): 66 s on one H200.", "rough r²SCAN relaxations of a search, in our DFT code (162 atoms): 46 s on 8 vCPUs (AMD EPYC).", "r²SCAN relaxation and single point, in our DFT code (162 atoms): 17 s on one H200.", "single points in HSE06, DD-PBE0, HISS, with the search for lower states, in our DFT code (162 atoms): 48 s on one H200.", "HSE06 relaxation and single point, in our DFT code (162 atoms): 26 s on one H200.", "single points in r²SCAN, HSE06, DD-PBE0, HISS, with the search for lower states, in our DFT code (162 atoms): 128 s on one H200.", "single points in HSE06, with the search for lower states, in our DFT code (162 atoms): 34 s on one H200."]}